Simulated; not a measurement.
{"formula": "AgInO2", "space_group": "R-3m", "property": "large polarons", "method": {"name": "r²SCAN, by Fröhlich's model and Feynman's solution of it, from the band masses, the Born charges and the vibrations at Γ", "program": "dft", "known_error": "In our tests on six simple semiconductors and halides, the electrons' coupling lay within 20% of the value that follows from measurements in five (listed by Devreese, arXiv:cond-mat/0004497) and was half of it in CuCl (whose measured phonon we took from memory), and holes, edges of d or f bands and compounds of Pb, Bi or Po weren't tested."}, "notes": ["Spin–orbit coupling is left out. Where an edge is made of the levels of In, other than s levels, it can change that carrier's mass severalfold, and the other values change with the mass.", "Masses are in electron masses, at the polar phonons' energy from each band edge, and α is the Fröhlich coupling. The model leaves out short-range forces, which can trap a carrier whatever its α.", "Here k is in the reciprocal vectors of the cell that is given.", "The remaining notes are on the crystal's structure and ground state.", "r²SCAN puts Cu's and Ag's filled d levels too high, so such a compound's gap is typically 0.8 to 1.5 eV too narrow, and can close."], "caution": "Some of these results are doubtful; see the notes after them.", "values": {"electron_frohlich_coupling": 0.657, "electron_polaron_binding_meV": 42, "electron_polaron_mass_m_e": 0.37, "hole_frohlich_coupling": 1.55, "hole_polaron_binding_meV": 100, "hole_polaron_mass_m_e": 2.0, "mean_longitudinal_polar_phonon_meV": 64}, "structure": {"cell": {"a": 3.284, "c": 18.951}, "sites": [["Ag", "3a", 0, 0, 0], ["In", "3b", 0, 0, 0.5], ["O", "6c", 0, 0, 0.11]], "relaxed_in": "r²SCAN", "starting_structure": "a measured one from the Crystallography Open Database"}, "ground_state": {"method": "r²SCAN", "program": "dft", "energy_above_hull_meV_per_atom": 0, "magnetic_order": "none"}, "notes_on_the_results": {"notes": ["ε∞ is 5.08 and ε₀ is 8.47, and 1/ε∞ − 1/ε₀, as a mean over directions, is 0.0785. The longitudinal polar modes that screen most lie between 53 and 77 meV.", "Electrons, at Γ: the conductivity mass is 0.33, and α uses ⟨√m⟩² = 0.32. Summed over the polar modes, α is 0.66, and with a mean phonon of 63 meV the length √(ħ/2mω) is 13.7 Å. The polaron is bound by 42.0 meV, and its mass is 0.37.", "Holes, at a point near k = (0.16, 0.42, 1): the conductivity mass is 1.3, and α uses ⟨√m⟩² = 1.8. Summed over the polar modes, α is 1.55, and with a mean phonon of 63 meV the length √(ħ/2mω) is 5.8 Å. That is only a few atomic spacings, so the model's values are rough. The polaron is bound by 100 meV, and its mass is 2.0. With the band's anisotropy, the coupling adds to the polaron's mass, to first order, as α = 2.29 would in a round band. By direction and band, the masses run from about 0.49 to 9.8 or more, so one mass stands for them only roughly.", "Each band within 0.12 eV of an edge is calculated out to 0.4 Å⁻¹ from it, and interpolated smoothly between the calculated directions. The conductivity mass is from the carriers' mean squared speed in those bands, by Boltzmann's weights. Their kT is set to two fifths of the phonons' energy, so that a parabolic band's current would be carried at that energy.", "For the coupling and the range of masses, a band is taken as a parabola in each direction, which understates α and the polaron's mass where it flattens further out. Where it doesn't reach the phonons' energy, the parabola is fitted where it comes nearest to that, and is rough. In the coupling, a split-off band counts by its Boltzmann factor at 300 K, or is left out if it's over 0.04 eV away and flat in some direction. A polaron's mass is the conductivity mass times the factor that Feynman's whole solution gives for the ellipsoid that best fits its band.", "With so narrow a calculated gap, ε∞ and a light band's mass can be far off, and the polarons' values with them."]}, "run_times": {"this_property": ["r²SCAN DFPT Γ-point phonons, permittivity and Born charges with their ground state (4 atoms, 256 k-points, 256-point k-mesh for the field's response in a reduced basis): 5.4 min on 4 vCPUs (Intel Xeon).", "r²SCAN single point with band energies, 5 runs (4 atoms, 400 k-points): from 2 s (bands at 1 k-point) to 7 s (bands at 197 k-points) on 4 vCPUs, summing to 20 s.", "Together these used 23 vCPU-minutes."]}}